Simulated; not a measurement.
{"reaction": "SiCl3(NC4H8) → SiCl3 + NC4H8", "what": "Loss of NC4H8 from trichloro(pyrrolidino)silane as a radical, in the gas", "ligands": {"NC4H8": "pyrrolidino"}, "about": "Each species is calculated as one uncharged molecule in vacuum, in its lowest form found, whatever its form in a real solid, liquid or vapour. Molecules are chosen to fill series, and some have never been made.", "series": ["Loss of NC4H8 from MCl3(NC4H8) as a radical, in the gas", "Loss of X from SiCl3X as a radical, in the gas", "Loss of NC4H8 from Si(NC4H8)Z3 as a radical, in the gas"], "method": {"program": "The DFT code, in Gaussian basis sets, with all electrons and scalar relativity (X2C).", "structures": "Shapes, conformers and spins were searched with the learned potential OrbMol-v2. The lowest few of each spin were then relaxed in PBE0-D3(BJ), which also gave the harmonic vibrations. That used x2c-TZVPPall on C and H, and the energies' basis on other atoms.", "energies": "Single points on those structures, each with a search for lower electronic states, in x2c-TZVPPall (quadruple zeta from K on) with added diffuse functions, and with no counterpoise correction. Open shells are unrestricted, and so is a singlet where that lowers it. Each species has the spin that is lowest in ωB97M-V, which is the main method. ωB97M(2) is a double hybrid.", "CCSD(T)": "On restricted Hartree–Fock orbitals, in x2c-TZVPPall, plus MP2's change on going to x2c-QZVPPall with added diffuse functions. Hf to Hg instead have cc-pwCVTZ-PP and cc-pwCVQZ-PP, with core potentials. The valence is correlated, with any shells just under it, and the rest is frozen. It isn't extrapolated to a complete basis.", "thermal_terms": "An ideal gas at 1 bar, of rigid rotors with PBE0-D3(BJ)'s unscaled harmonic vibrations. The entropy of modes under about 100 cm⁻¹ is damped by Grimme's formula. Only one conformer counts, so entropies and free energies of floppy molecules are rough. All the methods share these terms, and the spin–orbit shift.", "charges_and_bond_orders": "Intrinsic charges and spin populations come from the DFT code's own form of intrinsic atomic orbitals, and bond orders are Wiberg–Mayer indices in similar orbitals.", "spin_orbit_coupling": "Only degenerate radicals' first-order lowering is counted, from their PBE0 orbitals, or for a free atom from the DFT code's built-in PBE atom."}, "check_against_measurements": "This reaction counts as unchecked, as the check had too few cases like it. On 36 measured main-group bond enthalpies (nearly all to H, halogens or alkyls, and none of them to Ga or In), ωB97M-V is off by a mean of 10 kJ/mol (3.1%), and passes the marks that were set beforehand.", "check_of_the_search": "Of 139 random reactions that were searched again, with 2.5 times the effort and other random starts, 0 of 263 species and 2 of 32 saddles came out over 4 kJ/mol lower. The largest fall in a barrier was 41 kJ/mol (13%). The reaction enthalpies moved by a mean of 0.1 kJ/mol (0.04%). That leaves out 1 whose repeat hadn't ended.", "products_less_reactants": {"enthalpy_at_298_K_kJ_per_mol": {"ωB97M-V": 411.6, "PBE0-D3(BJ)": 383.7, "r²SCAN-D4": 367.4, "ωB97M(2)": 416.7, "CCSD(T)": 412.2}, "agreement": "The 5 values agree on its sign. They span 49 kJ/mol, or 12% of ωB97M-V's.", "its_parts_kJ_per_mol": {"ωB97M-V electronic energy": 425.8, "spin–orbit shift": 0.0, "PBE0-D3(BJ) zero-point energy": -14.8, "heating to 298 K": 0.7}, "PBE0-D3(BJ)_entropy_at_298_K_J_per_mol_K": 187, "ωB97M-V_Gibbs_energy_at_1_bar_kJ_per_mol": {"298 K": 356, "500 K": 316, "700 K": 276}, "D3(BJ)_dispersion's_part_of_PBE0's_value_kJ_per_mol": 17.6}, "the_broken_bond_in_PBE0-D3(BJ)": {"ligand": "NC4H8", "distances_Å": {"Si–N": 1.676}, "bond_order": 0.9, "relaxed_force_constant_N_per_m": 501, "ligand's_intrinsic_charge_e": -0.3, "ligand's_Bader_charge_e": -0.73, "electronic_energy_to_part_the_unrelaxed_fragments_kJ_per_mol": 412, "their_relaxation_afterwards_kJ_per_mol": {"the rest": -2, "the ligand": -14}}, "ceilings_on_the_rate": {"method": "A rough ceiling, as no path was searched: the equilibrium constant, times the rate at which the two products would rejoin if every collision of hard spheres 5 Å across did so, and at most kT/h. A barrier to rejoining, a change of spin or the need to line up makes the real rate lower, perhaps by powers of ten. It's the forward rate alone, in the high-pressure limit, so a small molecule at a reactor's pressure can be far slower, and a surface far faster. The rates aren't checked against measurements, and an error of 10 kJ/mol changes one 8-fold at 300 °C. The methods share their entropies, whose error can be tenfold too, and isn't in the spread.", "200 °C": {"log10_of_the_rate_per_s": {"ωB97M-V": -25.7, "PBE0-D3(BJ)": -22.6, "r²SCAN-D4": -20.8, "ωB97M(2)": -26.3, "CCSD(T)": -25.8}, "spread_across_methods_in_powers_of_ten": 5.4, "in_ωB97M-V": {"set_by": "the products' parting", "ΔH_kJ_per_mol": 410, "log10_of_the_prefactor_of_exp(−ΔH/RT)_per_s": 19.6}}, "300 °C": {"log10_of_the_rate_per_s": {"ωB97M-V": -17.7, "PBE0-D3(BJ)": -15.2, "r²SCAN-D4": -13.7, "ωB97M(2)": -18.2, "CCSD(T)": -17.8}, "spread_across_methods_in_powers_of_ten": 4.5, "in_ωB97M-V": {"set_by": "the products' parting", "ΔH_kJ_per_mol": 409, "log10_of_the_prefactor_of_exp(−ΔH/RT)_per_s": 19.6}}, "400 °C": {"log10_of_the_rate_per_s": {"ωB97M-V": -12.1, "PBE0-D3(BJ)": -10.0, "r²SCAN-D4": -8.7, "ωB97M(2)": -12.5, "CCSD(T)": -12.2}, "spread_across_methods_in_powers_of_ten": 3.8, "in_ωB97M-V": {"set_by": "the products' parting", "ΔH_kJ_per_mol": 408, "log10_of_the_prefactor_of_exp(−ΔH/RT)_per_s": 19.5}}}, "species": [{"species": "SiCl3(NC4H8)", "name": "trichloro(pyrrolidino)silane", "formula": "C4H8Cl3NSi", "spin": "singlet", "starts_relaxed": {"by the learned potential": 16, "by DFT, until clearly higher": 2}, "in_PBE0-D3(BJ)": {"bonds_to_the_centre": [{"ligand": "Cl", "count": 2, "distances_Å": {"Si–Cl": 2.035}, "bond_order": 0.89, "relaxed_force_constant_N_per_m": 286, "ligand's_intrinsic_charge_e": -0.31}, {"ligand": "Cl", "count": 1, "distances_Å": {"Si–Cl": 2.049}, "bond_order": 0.85, "relaxed_force_constant_N_per_m": 269, "ligand's_intrinsic_charge_e": -0.33}, {"ligand": "NC4H8", "count": 1, "distances_Å": {"Si–N": 1.676}, "bond_order": 0.9, "relaxed_force_constant_N_per_m": 501, "ligand's_intrinsic_charge_e": -0.3}], "angles_degrees": {"Cl–Si–Cl": [106, 107, 110], "Cl–Si–N": [109, 110, 114]}, "centre's_charge_e": {"intrinsic": 1.24, "Bader": 3.01}, "dipole_moment_D": 3.22, "highest_filled_level_eV": -6.97, "orbital_gap_eV": 6.6, "zero_point_energy_kJ_per_mol": 330.7, "entropy_at_298_K_J_per_mol_K": 433, "strongest_harmonic_infrared_bands_[cm⁻¹,km/mol]": [[583, 177], [618, 169], [1127, 88], [1162, 71], [1232, 84]], "atoms_Å": "Si 0.000 0.000 0.000; Cl 1.347 0.621 1.393; Cl -1.369 -1.247 0.848; Cl -1.030 1.661 -0.616; C 1.030 -1.775 -3.377; C 2.406 -1.540 -2.771; C 2.129 -0.461 -1.737; N 0.795 -0.803 -1.238; C 0.105 -1.708 -2.168; H 0.790 -0.971 -4.077; H 0.943 -2.722 -3.910; H 2.761 -2.447 -2.275; H 3.156 -1.234 -3.500; H 2.857 -0.451 -0.925; H 2.138 0.530 -2.209; H -0.888 -1.338 -2.434; H -0.021 -2.694 -1.711"}}, {"species": "SiCl3", "name": "silicon trichloride", "formula": "Cl3Si", "spin": "doublet", "⟨S²⟩_in_ωB97M-V": 0.752, "starts_relaxed": {"by the learned potential": 16, "by DFT, until clearly higher": 3}, "in_PBE0-D3(BJ)": {"bonds_to_the_centre": [{"ligand": "Cl", "count": 3, "distances_Å": {"Si–Cl": 2.043}, "bond_order": 0.97, "relaxed_force_constant_N_per_m": 277, "ligand's_intrinsic_charge_e": -0.28}], "angles_degrees": {"Cl–Si–Cl": [109]}, "centre's_charge_e": {"intrinsic": 0.83, "Bader": 2.2}, "centre's_intrinsic_spin_population": 0.73, "dipole_moment_D": 0.56, "highest_filled_level_eV": -7.11, "orbital_gap_eV": 3.62, "zero_point_energy_kJ_per_mol": 13.2, "entropy_at_298_K_J_per_mol_K": 320, "strongest_harmonic_infrared_bands_[cm⁻¹,km/mol]": [[162, 2], [237, 5], [470, 19], [586, 336]], "atoms_Å": "Si 0.000 0.000 0.000; Cl 1.492 -1.090 -0.872; Cl 0.584 1.951 0.158; Cl -0.384 -0.747 1.862"}}, {"species": "NC4H8", "name": "the neutral radical of the pyrrolidino ligand", "formula": "C4H8N", "smiles": "C1CC[N]C1", "spin": "doublet", "⟨S²⟩_in_ωB97M-V": 0.754}], "run_times": ["search over shapes, conformers and spins, with the learned potential OrbMol-v2, 3 runs (4 to 17 atoms): 11 to 56 s each on 4 vCPUs (AMD EPYC).", "PBE0-D3(BJ) relaxations and vibrations, in the DFT code (17 atoms): 210 s on 8 vCPUs (AMD EPYC).", "single points in four functionals, with PBE0's charges and bond orders, in the DFT code, 2 runs (17 atoms): 78 to 104 s each on 8 vCPUs (AMD EPYC).", "PBE0-D3(BJ) relaxation along soft imaginary modes, and vibrations, in the DFT code (17 atoms): 196 s on 8 vCPUs (AMD EPYC).", "PBE0-D3(BJ) relaxations and vibrations, in the DFT code, 2 runs (4 to 13 atoms): 39 to 69 s each on 4 vCPUs (AMD EPYC).", "single points in four functionals, with PBE0's charges and bond orders, in the DFT code, 2 runs (4 to 13 atoms): 15 to 62 s each on 4 vCPUs (AMD EPYC).", "CCSD(T) in a triple-zeta basis, and MP2 in a quadruple-zeta one, in the DFT code, 2 runs (13 to 17 atoms): 80 to 672 s each on 16 vCPUs (AMD EPYC, Intel Xeon).", "CCSD(T) in a triple-zeta basis, and MP2 in a quadruple-zeta one, in the DFT code (4 atoms): 19 s on 8 vCPUs (AMD EPYC).", "PBE0-D3(BJ) single points of the two unrelaxed fragments, in the DFT code (13 atoms): 8 s on 4 vCPUs (Intel Xeon)."]}